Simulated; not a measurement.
{"formula": "BiNiO3", "space_group": "P-1", "property": "orbital make-up of the electronic states", "method": {"name": "r²SCAN+U (U = 2.4 eV on Ni), with Löwdin's projections of the states", "program": "our DFT code", "known_error": "In our tests on eleven compounds of Cr to Ni, VASP's U, which acts on other orbitals than our DFT code's, gave the d states 1 to 9 points more of the valence edge, in one made the lowest empty state another band's, and moved the d states' centre up by up to 0.4 eV and the anion's p down by up to 0.6 in the five where those were compared, while another choice of orbitals often changes a share by 10 to 60% of itself."}, "notes": ["Our DFT code projects the states on free atoms' orbitals, made orthogonal by Löwdin's method, and our own script averages over energy, so counts and shares are approximate.", "A shell's centre is the mean energy of the middle 80% of its filled states, over all its element's atoms, and its marks are the means around their 10% and 90% points. Its count includes its share of the bonds, so a formally empty shell has one too.", "What a shell has below the lowest energy that is counted, as in the 2s bands of N, O and F, is left out, so its count can be short.", "Energies are from the valence-band top, and states are counted down to −12 eV, or −17 for Bi 6s. A shell may have gaps between its marks, so its centre is a mean and needn't be a level. Weight in a distant band can pull a mark far out, and the centre too.", "The U lowers the filled states of the shell that it acts on and raises the empty ones, so these figures depend on its size.", "The shares of the highest filled and the lowest empty state are means over any states that are degenerate with them. Those within 0.3 eV can differ, since a flatter band nearby can outweigh that state.", "The rest of the states lies in shells that aren't named, such as most elements' outer s, or in no orbital, as between the atoms. Most metals' empty p shells aren't projected on, so their neighbours' counts and shares take in part of that weight.", "These states are calculated without spin–orbit coupling, which would split Bi 6p.", "The remaining notes are on the crystal's structure and ground state.", "The measured crystal that matches it was made under high pressure, and may be only metastable at normal pressure.", "In our tests on oxides of divalent Mn or Ni, the gap in r²SCAN with a U was mostly too narrow, by up to 1.8 eV.", "r²SCAN+U can choose the wrong magnetic order, or give one to a crystal that really has none."], "values": {"filled_shells": {"Bi 6s": {"electrons_per_atom": 1.5, "centre_eV": -8.92, "lower_mark_eV": -10.4, "upper_mark_eV": -1.8}, "Bi 6p": {"electrons_per_atom": 1.2, "centre_eV": -4.41, "lower_mark_eV": -6.0, "upper_mark_eV": -1.7}, "Ni 3d": {"electrons_per_atom": 8.2, "centre_eV": -2.97, "lower_mark_eV": -5.5, "upper_mark_eV": -1.2}, "O 2p": {"electrons_per_atom": 5.0, "centre_eV": -3.14, "lower_mark_eV": -6.0, "upper_mark_eV": -0.9}}, "shares_within_0.3_eV_of_the_valence_band_top_percent": {"O 2p": 68, "Ni 3d": 15, "Bi 6s": 11, "Bi 6p": 4, "the rest": 2}, "shares_within_0.3_eV_of_the_conduction_band_bottom_percent": {"O 2p": 61, "Bi 6s": 26, "Ni 3d": 5, "Bi 6p": 3, "the rest": 5}, "shares_of_the_highest_filled_state_percent": {"O 2p": 64, "Ni 3d": 15, "Bi 6s": 14, "Bi 6p": 5, "the rest": 2}, "shares_of_the_lowest_empty_state_percent": {"O 2p": 60, "Bi 6s": 23, "Bi 6p": 6, "Ni 3d": 4, "the rest": 7}}, "structure": {"cell": {"a": 5.403, "b": 5.666, "c": 7.734, "alpha": 92.12, "beta": 90.05, "gamma": 91.71}, "sites": [["Bi", "2i", 0.0087, 0.5548, 0.2311], ["Bi", "2i", 0.4891, 0.0594, 0.2773], ["Ni", "1a", 0, 0, 0], ["Ni", "1b", 0, 0, 0.5], ["Ni", "1e", 0.5, 0.5, 0], ["Ni", "1h", 0.5, 0.5, 0.5], ["O", "2i", 0.1434, 0.0349, 0.7494], ["O", "2i", 0.1659, 0.328, 0.0306], ["O", "2i", 0.2151, 0.2699, 0.4128], ["O", "2i", 0.317, 0.8342, 0.0859], ["O", "2i", 0.3281, 0.8126, 0.4565], ["O", "2i", 0.3933, 0.5781, 0.7589]], "relaxed_in": "r²SCAN+U (U = 2.4 eV on Ni)", "starting_structure": "a calculated one from the Open Quantum Materials Database"}, "ground_state": {"method": "r²SCAN+U", "program": "our DFT code", "energy_above_hull_meV_per_atom": 26, "magnetic_order": "ferrimagnetic"}, "notes_on_the_results": {"notes": ["The remaining notes are on the crystal's structure and ground state.", "The crystal's relaxation began in space group Pnma with 20 atoms in the primitive cell, and didn't keep that symmetry.", "Its opposed Ni moments are equal, as in an antiferromagnet, and it counts as ferrimagnetic only because no symmetry relates their sites."]}, "run_times": {"this_property": ["Our DFT code, r²SCAN+U single point with density of states (20 atoms, 120 k-points, 700-point k-mesh for the density of states, spin-polarised): 3.2 min on 16 vCPUs (AMD EPYC)."]}}